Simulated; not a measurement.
{"series": "Ions by the loss of O from IrO2X2, in the gas", "what_changes": "the ligand X", "about": "These values are gathered from the members' own records, and the series may have further members that aren't given here. A pair of members is compared in the methods that have both. The methods disagree on it if two put it in opposite orders, each by more than any stated margin, and it's otherwise too close to tell if one is within that margin. Signs are counted likewise. A percentage is null where the mean size is within the margin. Agreement between methods doesn't show that they're right.", "quantities": [{"quantity": "the threshold at 0 K of dissociative attachment, with the electron on what is lost, in eV", "methods_and_checks": ["A threshold is the least energy that an electron has to bring for the parts at rest, with no barrier or resonance calculated, and a negative one means that the step gives out energy. Single points in PySCF, in a triple-zeta basis with diffuse functions (quadruple zeta for CCSD(T)), on ωB97X-D3(BJ) structures, with a shared spin–orbit shift and, unless the value is vertical, zero-point energy. A member may never have been made. Each ion has the lowest form that any start reached. Other isomers weren't searched for, and may lie lower. Thresholds of attachment aren't checked against measurements."], "members": [{"member": "e⁻ + IrO2H2 → Ir(O)H2 + O⁻ (X = H)", "note": "ωB97M-V is 0.41 eV from CCSD(T) for this value, so the main value is unsure.", "ωB97M-V": 3.09, "PBE0-D3(BJ)": 3.37, "r²SCAN-D4": 3.73, "B2GP-PLYP-D3(BJ)": 3.61, "CCSD(T)": 3.5}, {"member": "e⁻ + IrO2F2 → IrOF2 + O⁻ (X = F)", "note": "ωB97M-V is 0.36 eV from CCSD(T) for this value, so the main value is unsure. In the reference determinant of B2GP-PLYP-D3(BJ), IrO2F2 is a mixture of spins (⟨S²⟩ is 0.92, against 0.75 for a pure doublet), which makes B2GP-PLYP-D3(BJ) less sure.", "ωB97M-V": 1.42, "PBE0-D3(BJ)": 1.77, "r²SCAN-D4": 2.24, "B2GP-PLYP-D3(BJ)": 1.74, "CCSD(T)": 1.79}, {"member": "e⁻ + IrO2Cl2 → IrOCl2 + O⁻ (X = Cl)", "note": "ωB97M-V is 0.37 eV from CCSD(T) for this value, so the main value is unsure. In the reference determinant of B2GP-PLYP-D3(BJ), IrO2Cl2 is a mixture of spins (⟨S²⟩ is 0.96, against 0.75 for a pure doublet), which makes B2GP-PLYP-D3(BJ) less sure.", "ωB97M-V": 1.42, "PBE0-D3(BJ)": 1.73, "r²SCAN-D4": 2.15, "B2GP-PLYP-D3(BJ)": 1.69, "CCSD(T)": 1.79}, {"member": "e⁻ + IrO2Br2 → IrOBr2 + O⁻ (X = Br)", "note": "ωB97M-V is 0.36 eV from CCSD(T) for this value, so the main value is unsure. In the reference determinant of B2GP-PLYP-D3(BJ), IrO2Br2 is a mixture of spins (⟨S²⟩ is 0.98, against 0.75 for a pure doublet), which makes B2GP-PLYP-D3(BJ) less sure.", "ωB97M-V": 1.54, "PBE0-D3(BJ)": 1.83, "r²SCAN-D4": 2.24, "B2GP-PLYP-D3(BJ)": 1.8, "CCSD(T)": 1.9}, {"member": "e⁻ + IrO2I2 → IrOI2 + O⁻ (X = I)", "note": "In the reference determinant of B2GP-PLYP-D3(BJ), IrO2I2 is a mixture of spins (⟨S²⟩ is 1.01, against 0.75 for a pure doublet), which makes B2GP-PLYP-D3(BJ) less sure.", "ωB97M-V": 1.76, "PBE0-D3(BJ)": 2.01, "r²SCAN-D4": 2.38, "B2GP-PLYP-D3(BJ)": 2.02, "CCSD(T)": 2.07}, {"member": "e⁻ + IrO2(OH)2 → IrO(OH)2 + O⁻ (X = OH, hydroxo)", "note": "ωB97M-V is 0.37 eV from CCSD(T) for this value, so the main value is unsure.", "ωB97M-V": 1.47, "PBE0-D3(BJ)": 1.77, "r²SCAN-D4": 2.2, "B2GP-PLYP-D3(BJ)": 1.89, "CCSD(T)": 1.83}], "agreement": {"margin": 0.05, "all methods": {"on_each_member's_sign": {"agree": 6, "disagree": 0}, "on_each_pair's_order": {"agree": 10, "disagree": 1, "too_close_to_tell": 4}}, "PBE0-D3(BJ) against ωB97M-V": {"on_each_member's_sign": {"agree": 6, "disagree": 0}, "on_each_pair's_order": {"agree": 12, "disagree": 0, "too_close_to_tell": 3}, "mean_difference": 0.297, "mean_absolute_difference_as_percent_of_the_mean_size": 16.6, "mean_absolute_difference_in_changes_between_members_as_percent_of_their_mean_size": 6.4}, "r²SCAN-D4 against ωB97M-V": {"on_each_member's_sign": {"agree": 6, "disagree": 0}, "on_each_pair's_order": {"agree": 10, "disagree": 0, "too_close_to_tell": 5}, "mean_difference": 0.707, "mean_absolute_difference_as_percent_of_the_mean_size": 39.6, "mean_absolute_difference_in_changes_between_members_as_percent_of_their_mean_size": 13.8}, "B2GP-PLYP-D3(BJ) against ωB97M-V": {"on_each_member's_sign": {"agree": 6, "disagree": 0}, "on_each_pair's_order": {"agree": 11, "disagree": 1, "too_close_to_tell": 3}, "mean_difference": 0.342, "mean_absolute_difference_as_percent_of_the_mean_size": 19.2, "mean_absolute_difference_in_changes_between_members_as_percent_of_their_mean_size": 19.4}, "CCSD(T) against ωB97M-V": {"on_each_member's_sign": {"agree": 6, "disagree": 0}, "on_each_pair's_order": {"agree": 12, "disagree": 0, "too_close_to_tell": 3}, "mean_difference": 0.363, "mean_absolute_difference_as_percent_of_the_mean_size": 20.4, "mean_absolute_difference_in_changes_between_members_as_percent_of_their_mean_size": 5.7}}}, {"quantity": "the threshold at 0 K of dissociative ionisation, in eV", "methods_and_checks": ["A threshold is the least energy that an electron has to bring for the parts at rest, with no barrier or resonance calculated, and a negative one means that the step gives out energy. Single points in PySCF, in a triple-zeta basis with diffuse functions (quadruple zeta for CCSD(T)), on ωB97X-D3(BJ) structures, with a shared spin–orbit shift and, unless the value is vertical, zero-point energy. A member may never have been made. Each ion has the lowest form that any start reached. Other isomers weren't searched for, and may lie lower. The check that follows covers only the members that are marked as within it. On 16 measured thresholds of dissociative ionisation (of halomethanes, three hydrides and three carbonyls), ωB97M-V is off by a mean of 0.25 eV (2.1%), which passes the limit of 3% that was set beforehand, as do its trends."], "members": [{"member": "e⁻ + IrO2H2 → Ir(O)H2⁺ + O + 2 e⁻ (X = H)", "note": "CCSD(T) is unsure, since its triples move it by 0.79 eV for this value.", "ωB97M-V": 13.72, "PBE0-D3(BJ)": 13.78, "r²SCAN-D4": 14.24, "B2GP-PLYP-D3(BJ)": 14.16, "CCSD(T)": 13.99}, {"member": "e⁻ + IrO2F2 → IrOF2⁺ + O + 2 e⁻ (X = F)", "note": "In the reference determinant of B2GP-PLYP-D3(BJ), IrO2F2 is a mixture of spins (⟨S²⟩ is 0.92, against 0.75 for a pure doublet), which makes B2GP-PLYP-D3(BJ) less sure.", "ωB97M-V": 13.43, "PBE0-D3(BJ)": 13.63, "r²SCAN-D4": 14.04, "B2GP-PLYP-D3(BJ)": 13.4, "CCSD(T)": 13.55}, {"member": "e⁻ + IrO2Cl2 → IrOCl2⁺ + O + 2 e⁻ (X = Cl)", "note": "In the reference determinant of B2GP-PLYP-D3(BJ), IrO2Cl2 is a mixture of spins (⟨S²⟩ is 0.96, against 0.75 for a pure doublet), which makes B2GP-PLYP-D3(BJ) less sure.", "ωB97M-V": 12.71, "PBE0-D3(BJ)": 12.77, "r²SCAN-D4": 13.11, "B2GP-PLYP-D3(BJ)": 12.52, "CCSD(T)": 12.77}, {"member": "e⁻ + IrO2Br2 → IrOBr2⁺ + O + 2 e⁻ (X = Br)", "note": "In the reference determinant of B2GP-PLYP-D3(BJ), IrO2Br2 is a mixture of spins (⟨S²⟩ is 0.98, against 0.75 for a pure doublet), which makes B2GP-PLYP-D3(BJ) less sure.", "ωB97M-V": 12.5, "PBE0-D3(BJ)": 12.49, "r²SCAN-D4": 12.8, "B2GP-PLYP-D3(BJ)": 12.22, "CCSD(T)": 12.49}, {"member": "e⁻ + IrO2I2 → IrOI2⁺ + O + 2 e⁻ (X = I)", "note": "In the reference determinant of B2GP-PLYP-D3(BJ), IrO2I2 is a mixture of spins (⟨S²⟩ is 1.01, against 0.75 for a pure doublet), which makes B2GP-PLYP-D3(BJ) less sure. The triplet of IrOI2⁺ lies too close to its singlet to be sure of its spin.", "ωB97M-V": 12.3, "PBE0-D3(BJ)": 12.17, "r²SCAN-D4": 12.44, "B2GP-PLYP-D3(BJ)": 11.87, "CCSD(T)": 12.12}, {"member": "e⁻ + IrO2(OH)2 → IrO(OH)2⁺ + O + 2 e⁻ (X = OH, hydroxo)", "ωB97M-V": 12.27, "PBE0-D3(BJ)": 12.43, "r²SCAN-D4": 12.83, "B2GP-PLYP-D3(BJ)": 12.31, "CCSD(T)": 12.4}], "agreement": {"margin": 0.05, "all methods": {"on_each_member's_sign": {"agree": 6, "disagree": 0}, "on_each_pair's_order": {"agree": 13, "disagree": 1, "too_close_to_tell": 1}}, "PBE0-D3(BJ) against ωB97M-V": {"on_each_member's_sign": {"agree": 6, "disagree": 0}, "on_each_pair's_order": {"agree": 14, "disagree": 0, "too_close_to_tell": 1}, "mean_difference": 0.0567, "mean_absolute_difference_as_percent_of_the_mean_size": 0.8, "mean_absolute_difference_in_changes_between_members_as_percent_of_their_mean_size": 19.9}, "r²SCAN-D4 against ωB97M-V": {"on_each_member's_sign": {"agree": 6, "disagree": 0}, "on_each_pair's_order": {"agree": 13, "disagree": 0, "too_close_to_tell": 2}, "mean_difference": 0.422, "mean_absolute_difference_as_percent_of_the_mean_size": 3.3, "mean_absolute_difference_in_changes_between_members_as_percent_of_their_mean_size": 30.0}, "B2GP-PLYP-D3(BJ) against ωB97M-V": {"on_each_member's_sign": {"agree": 6, "disagree": 0}, "on_each_pair's_order": {"agree": 13, "disagree": 1, "too_close_to_tell": 1}, "mean_difference": -0.075, "mean_absolute_difference_as_percent_of_the_mean_size": 1.8, "mean_absolute_difference_in_changes_between_members_as_percent_of_their_mean_size": 50.4}, "CCSD(T) against ωB97M-V": {"on_each_member's_sign": {"agree": 6, "disagree": 0}, "on_each_pair's_order": {"agree": 14, "disagree": 0, "too_close_to_tell": 1}, "mean_difference": 0.065, "mean_absolute_difference_as_percent_of_the_mean_size": 1.0, "mean_absolute_difference_in_changes_between_members_as_percent_of_their_mean_size": 25.2}}}, {"quantity": "the threshold at 0 K of dissociative attachment, with the electron on what remains, in eV", "methods_and_checks": ["A threshold is the least energy that an electron has to bring for the parts at rest, with no barrier or resonance calculated, and a negative one means that the step gives out energy. Single points in PySCF, in a triple-zeta basis with diffuse functions (quadruple zeta for CCSD(T)), on ωB97X-D3(BJ) structures, with a shared spin–orbit shift and, unless the value is vertical, zero-point energy. A member may never have been made. Each ion has the lowest form that any start reached. Other isomers weren't searched for, and may lie lower. Thresholds of attachment aren't checked against measurements."], "members": [{"member": "e⁻ + IrO2H2 → Ir(O)H2⁻ + O (X = H)", "ωB97M-V": 2.39, "PBE0-D3(BJ)": 2.68, "r²SCAN-D4": 3.18, "B2GP-PLYP-D3(BJ)": 2.81, "CCSD(T)": 2.6}, {"member": "e⁻ + IrO2F2 → IrOF2⁻ + O (X = F)", "note": "CCSD(T) is unsure, since its triples move it by 0.81 eV for this value. In the reference determinant of B2GP-PLYP-D3(BJ), IrO2F2 is a mixture of spins (⟨S²⟩ is 0.92, against 0.75 for a pure doublet), which makes B2GP-PLYP-D3(BJ) less sure.", "ωB97M-V": -0.08, "PBE0-D3(BJ)": 0.27, "r²SCAN-D4": 0.93, "B2GP-PLYP-D3(BJ)": 0.3, "CCSD(T)": 0.24}, {"member": "e⁻ + IrO2Cl2 → IrOCl2⁻ + O (X = Cl)", "note": "ωB97M-V is 0.38 eV from CCSD(T) for this value, so the main value is unsure. CCSD(T) is unsure, since its triples move it by 0.87 eV for this value. Its own record has more doubts.", "ωB97M-V": 0.0, "PBE0-D3(BJ)": 0.35, "r²SCAN-D4": 1.0, "B2GP-PLYP-D3(BJ)": 0.36, "CCSD(T)": 0.38}, {"member": "e⁻ + IrO2Br2 → IrOBr2⁻ + O (X = Br)", "note": "ωB97M-V is 0.39 eV from CCSD(T) for this value, so the main value is unsure. CCSD(T) is unsure, since its triples move it by 0.87 eV for this value. Its own record has more doubts.", "ωB97M-V": 0.06, "PBE0-D3(BJ)": 0.41, "r²SCAN-D4": 1.05, "B2GP-PLYP-D3(BJ)": 0.46, "CCSD(T)": 0.45}, {"member": "e⁻ + IrO2I2 → IrOI2⁻ + O (X = I)", "note": "ωB97M-V is 0.43 eV from CCSD(T) for this value, so the main value is unsure. CCSD(T) is unsure, since its triples move it by 0.87 eV for this value. Its own record has more doubts.", "ωB97M-V": 0.2, "PBE0-D3(BJ)": 0.55, "r²SCAN-D4": 1.16, "B2GP-PLYP-D3(BJ)": 0.69, "CCSD(T)": 0.63}, {"member": "e⁻ + IrO2(OH)2 → IrO(OH)2⁻ + O (X = OH, hydroxo)", "note": "CCSD(T) is unsure, since its triples move it by 0.65 eV for this value. The triplet of IrO(OH)2⁻ lies too close to its singlet to be sure of its spin.", "ωB97M-V": 1.09, "PBE0-D3(BJ)": 1.53, "r²SCAN-D4": 2.17, "B2GP-PLYP-D3(BJ)": 1.54, "CCSD(T)": 1.3}], "agreement": {"margin": 0.05, "all methods": {"on_each_member's_sign": {"agree": 4, "disagree": 1, "too_close_to_tell": 1}, "on_each_pair's_order": {"agree": 14, "disagree": 0, "too_close_to_tell": 1}}, "PBE0-D3(BJ) against ωB97M-V": {"on_each_member's_sign": {"agree": 4, "disagree": 1, "too_close_to_tell": 1}, "on_each_pair's_order": {"agree": 15, "disagree": 0}, "mean_difference": 0.355, "mean_absolute_difference_as_percent_of_the_mean_size": 55.8, "mean_absolute_difference_in_changes_between_members_as_percent_of_their_mean_size": 4.8}, "r²SCAN-D4 against ωB97M-V": {"on_each_member's_sign": {"agree": 4, "disagree": 1, "too_close_to_tell": 1}, "on_each_pair's_order": {"agree": 14, "disagree": 0, "too_close_to_tell": 1}, "mean_difference": 0.972, "mean_absolute_difference_as_percent_of_the_mean_size": 152.6, "mean_absolute_difference_in_changes_between_members_as_percent_of_their_mean_size": 10.2}, "B2GP-PLYP-D3(BJ) against ωB97M-V": {"on_each_member's_sign": {"agree": 4, "disagree": 1, "too_close_to_tell": 1}, "on_each_pair's_order": {"agree": 15, "disagree": 0}, "mean_difference": 0.417, "mean_absolute_difference_as_percent_of_the_mean_size": 65.4, "mean_absolute_difference_in_changes_between_members_as_percent_of_their_mean_size": 5.6}, "CCSD(T) against ωB97M-V": {"on_each_member's_sign": {"agree": 4, "disagree": 1, "too_close_to_tell": 1}, "on_each_pair's_order": {"agree": 15, "disagree": 0}, "mean_difference": 0.323, "mean_absolute_difference_as_percent_of_the_mean_size": 50.8, "mean_absolute_difference_in_changes_between_members_as_percent_of_their_mean_size": 10.8}}}]}